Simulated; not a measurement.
{"formula": "CsKMo3O10", "space_group": "P-1", "property": "band gap under pressure", "method": {"name": "r²SCAN, from cells of slightly less and more volume with the shape and atoms relaxed, at 0 K", "program": "dft", "known_error": "In our tests of r²SCAN on nine mostly stiff crystals without moments, the gap's dE/d ln V was on average 1.0 eV from the measured one and its dE/dP 7 meV per GPa, though a soft crystal's error per GPa can be many times that."}, "notes": ["The remaining notes are on the crystal's structure and ground state.", "In a wide-gap oxide of Ti, V, Nb, Ta, Mo or W, the gap in r²SCAN is typically 0 to 15% below the measured edge of absorption, by our tests."], "caution": "Some of these results are doubtful; see the notes after them.", "values": {"gap_slope_with_pressure_meV_per_GPa": -6.1, "gap_slope_with_log_volume_eV": 0.11, "least_direct_gap_slope_with_log_volume_eV": 0.27, "hydrostatic_bulk_modulus_GPa": 18.6}, "structure": {"cell": {"a": 8.251, "b": 8.356, "c": 8.532, "alpha": 64.23, "beta": 86.19, "gamma": 74.15}, "sites": [["Cs", "2i", 0.1895, 0.2676, 0.4143], ["K", "2i", 0.3443, 0.526, 0.7756], ["Mo", "2i", 0.0509, 0.1988, 0.9623], ["Mo", "2i", 0.2723, 0.8342, 0.3072], ["Mo", "2i", 0.4656, 0.9317, 0.8574], ["O", "2i", 0.0857, 0.3769, 0.774], ["O", "2i", 0.0954, 0.8981, 0.1299], ["O", "2i", 0.0997, 0.6933, 0.9421], ["O", "2i", 0.1491, 0.8517, 0.4715], ["O", "2i", 0.2389, 0.1246, 0.1115], ["O", "2i", 0.2506, 0.0317, 0.814], ["O", "2i", 0.3442, 0.6, 0.372], ["O", "2i", 0.4536, 0.9065, 0.3594], ["O", "2i", 0.4805, 0.843, 0.0964], ["O", "2i", 0.491, 0.269, 0.1692]], "relaxed_in": "r²SCAN", "starting_structure": "a measured one from the Crystallography Open Database"}, "ground_state": {"method": "r²SCAN", "program": "dft", "energy_above_hull_meV_per_atom": 0, "band_gap_eV": 3.71, "magnetic_order": "none"}, "notes_on_the_results": {"notes": ["With 2% less and more volume (steps of 0.02 in ln V), and the shape and atoms relaxed, the pressure changes by +0.43 and −0.32 GPa, which is a bulk modulus of 18.6 GPa. Each 1% of volume changes a by 0.04%, b by 0.17% and c by 0.92%, and the angles too.", "The r²SCAN gap changes by −2 meV when squeezed and by +3 meV when stretched, so dE/d ln V is 0.11 eV and dE/dP is −6.1 meV per GPa.", "The least direct gap changes by −5 meV when squeezed and by +6 meV when stretched, so its dE/d ln V is 0.27 eV and its dE/dP is −14.6 meV per GPa.", "A slope of under 1 eV in the volume is within the method's error, so even its sign is unsure."]}, "run_times": {"this_property": ["r²SCAN relaxation in a fixed cell, 11 runs (30 atoms, 80 k-points): from 50 s (5 steps) to 2.3 min (8 steps) on 16 vCPUs (Intel Xeon), summing to 18 min.", "r²SCAN single point with band energies, 3 runs (30 atoms, 3×3×3 k-mesh, bands at 54 k-points): 11 to 29 s each on 16 vCPUs, summing to 54 s.", "Together these used 5.0 vCPU-hours."]}}